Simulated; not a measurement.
{"material": "amorphous Ta₂O₅ on Si", "family": "amorphous insulators on silicon, germanium and other cubic channels", "design": {"channel": "Si", "host": "Ta", "guest": null, "share": 0.1, "nitrogen": 0}, "what": "one periodic stack of amorphous Ta₂O₅ and Si(001), with two interfaces", "formula": "Ta30O91Si88", "method": "A stack is periodic, with two abrupt interfaces on Si(001), and has no native oxide, interlayer, hydrogen or fixed charge. The insulator has just enough extra anions to take the electrons of the faces' cut bonds. The insulator was melted and quenched between the faces by the learned potential PET-MAD, with every mass set to 25 u, under restraints that keep the channel whole, its back bonds free of anions, the anions apart and the film unpolarised. Then r²SCAN relaxed it for up to about eight steps at one k-point, with the channel's inner planes held, and lined up the two sides by the potentials at their atoms. The insulator's edges are medians over 6 cells of the glass alone, which PET-MAD quenched and r²SCAN relaxed. They are from PBE0 with 1/ε∞ of exact exchange, in one snapshot of PET-MAD's zero-point and 300 K vibrations. The channel's edges are HSE06's at r²SCAN's lattice, with the valence edge raised as spin–orbit coupling raises r²SCAN's. The code is our DFT code, but for the channel's lattice and spin–orbit shift and the glass's ε∞, which are VASP's.", "check_against_measurements": {"summary": "This method failed its check, against internal photoemission from one group on 12 channels and photoemission from seven groups on silicon. Between channels, a change in the insulator's conduction edge over the channel's valence edge was 0.68 eV off (root mean square), where 0.5 was allowed and predicting no change gives 0.70. A change of insulator was 0.69 eV off for electrons, against 0.64, and 0.87 for holes, against 0.92. Without silica, both were about twice as far off as predicting no change. Against internal photoemission, the conduction edges of insulators other than silica lay 0.5 eV too low on silicon, on average, and 0.5 eV too high on germanium. Barriers for holes were 0.7 eV too high on average, and Al₂O₃'s and HfO₂'s on silicon 0.9 to 2.3 eV too high. Nine of the alloy channels weren't compared, SiGe among them. The channel's gap, which the barrier for electrons subtracts, is unchecked, as are the density, the permittivity and the bonds.", "properties": {}}, "caveats": ["The potential feels no long-range field, and it sets where the ions near the interface end up, and so the interface's dipole. Melting eight pairs again in r²SCAN moved their mean barriers by up to 0.7 eV, and the standard errors leave that out.", "A stack has a gap if r²SCAN gives it over 0.3 eV at its one k-point. The others are averaged in, and the mean is unsound if they are the majority.", "By our own rule, a cell is partly crystallised if its cations' strongest Bragg peak is over half a perfect crystal's. Glassy ones have 0.15 to 0.4 of it, and some lie between.", "The hybrid's gaps of these glasses can miss those of real films by about 2 eV either way. Silica's is 9.9 eV against a measured 8.9 (Afanas'ev and Stesmans, 2000)."], "against_photoemission": "In this design's mean, the barrier for holes is 0.93 eV above one group's measured value.", "this_stack": {"electron_barrier_ev": 0.623, "hole_barrier_ev": 3.939, "r2scan_gap_at_one_k_point_ev": 0.365}, "mean_of_all_stacks": {"electron_barrier_ev": 0.481, "hole_barrier_ev": 4.081, "percent_with_a_gap": 60.0}, "partly_crystallised": false, "strongest_bragg_peak_of_the_cations": 0.324, "mean_atom_of_the_channel_faces": {"bonds_to_insulator_anions": 2.062, "bonds_to_insulator_cations": 0.0, "bonds_along_the_face": 0.0, "share_with_under_four_bonds": 0.062}, "largest_force_left_ev_angstrom": 0.1, "quench_ps": 13.8, "structure_from_learned_potential": {"lattice_angstrom": [[10.88, 0.0, 0.0], [0.0, 10.88, 0.0], [0.0, 0.0, 31.042]], "sites_fractional": [["Si", 0.9783, 0.955, 0.4651], ["Si", 0.2849, 0.27, 0.4369], ["Si", 0.0224, 0.5263, 0.4211], ["Si", 0.221, 0.7294, 0.437], ["Si", 0.5116, 0.0291, 0.4331], ["Si", 0.7238, 0.2333, 0.4398], ["Si", 0.4769, 0.4908, 0.4366], ["Si", 0.756, 0.7824, 0.4353], ["Si", 0.1275, 0.3626, 0.3938], ["Si", 0.3764, 0.1338, 0.3885], ["Si", 0.114, 0.8897, 0.4022], ["Si", 0.3693, 0.63, 0.3937], ["Si", 0.6237, 0.3799, 0.3951], ["Si", 0.8796, 0.1245, 0.4], ["Si", 0.6171, 0.8818, 0.3914], ["Si", 0.8635, 0.6354, 0.3924], ["Si", 0.994, 0.2444, 0.3517], ["Si", 0.2444, 0.9993, 0.3524], ["Si", 0.0035, 0.7589, 0.3521], ["Si", 0.2488, 0.4994, 0.3503], ["Si", 0.5056, 0.2566, 0.3482], ["Si", 0.7544, 0.0071, 0.3518], ["Si", 0.4973, 0.7499, 0.35], ["Si", 0.7482, 0.4997, 0.3504], ["Si", 0.125, 0.125, 0.3067], ["Si", 0.375, 0.375, 0.3067], ["Si", 0.125, 0.625, 0.3067], ["Si", 0.375, 0.875, 0.3067], ["Si", 0.625, 0.125, 0.3067], ["Si", 0.875, 0.375, 0.3067], ["Si", 0.625, 0.625, 0.3067], ["Si", 0.875, 0.875, 0.3067], ["Si", 0.0, 0.0, 0.2629], ["Si", 0.25, 0.25, 0.2629], ["Si", 0.0, 0.5, 0.2629], ["Si", 0.25, 0.75, 0.2629], ["Si", 0.5, 0.0, 0.2629], ["Si", 0.75, 0.25, 0.2629], ["Si", 0.5, 0.5, 0.2629], ["Si", 0.75, 0.75, 0.2629], ["Si", 0.125, 0.375, 0.219], ["Si", 0.375, 0.125, 0.219], ["Si", 0.125, 0.875, 0.219], ["Si", 0.375, 0.625, 0.219], ["Si", 0.625, 0.375, 0.219], ["Si", 0.875, 0.125, 0.219], ["Si", 0.625, 0.875, 0.219], ["Si", 0.875, 0.625, 0.219], ["Si", 0.0, 0.25, 0.1752], ["Si", 0.25, 0.0, 0.1752], ["Si", 0.0, 0.75, 0.1752], ["Si", 0.25, 0.5, 0.1752], ["Si", 0.5, 0.25, 0.1752], ["Si", 0.75, 0.0, 0.1752], ["Si", 0.5, 0.75, 0.1752], ["Si", 0.75, 0.5, 0.1752], ["Si", 0.125, 0.125, 0.1314], ["Si", 0.375, 0.375, 0.1314], ["Si", 0.125, 0.625, 0.1314], ["Si", 0.375, 0.875, 0.1314], ["Si", 0.625, 0.125, 0.1314], ["Si", 0.875, 0.375, 0.1314], ["Si", 0.625, 0.625, 0.1314], ["Si", 0.875, 0.875, 0.1314], ["Si", 0.0002, 0.9984, 0.084], ["Si", 0.2499, 0.2475, 0.0885], ["Si", 0.9981, 0.5013, 0.0898], ["Si", 0.2487, 0.749, 0.0863], ["Si", 0.5047, 0.9953, 0.0906], ["Si", 0.7488, 0.2443, 0.0832], ["Si", 0.5055, 0.4957, 0.0854], ["Si", 0.751, 0.7495, 0.0861], ["Si", 0.1146, 0.3687, 0.0479], ["Si", 0.3772, 0.1149, 0.0489], ["Si", 0.1231, 0.8698, 0.0389], ["Si", 0.3775, 0.6208, 0.0434], ["Si", 0.6243, 0.37, 0.037], ["Si", 0.87, 0.1108, 0.0358], ["Si", 0.6218, 0.8759, 0.0456], ["Si", 0.8787, 0.6208, 0.0432], ["Si", 0.9772, 0.2737, 0.9979], ["Si", 0.2735, 0.9842, 0.0008], ["Si", 0.0261, 0.7102, 0.9958], ["Si", 0.2289, 0.5026, 0.0055], ["Si", 0.5016, 0.2173, 0.0001], ["Si", 0.8349, 0.9775, 0.9731], ["Si", 0.4735, 0.7776, 0.0023], ["Si", 0.777, 0.4839, 0.997], ["Ta", 0.9415, 0.6074, 0.5778], ["O", 0.6292, 0.5197, 0.7899], ["O", 0.6031, 0.8849, 0.9077], ["O", 0.4033, 0.6024, 0.72], ["O", 0.4791, 0.7065, 0.6419], ["O", 0.6037, 0.6151, 0.8838], ["O", 0.2339, 0.5287, 0.7919], ["O", 0.7511, 0.933, 0.8198], ["O", 0.3791, 0.2065, 0.8074], ["O", 0.2311, 0.4272, 0.9591], ["O", 0.2672, 0.6108, 0.8772], ["Ta", 0.1867, 0.8068, 0.5406], ["O", 0.7789, 0.8361, 0.9687], ["O", 0.8003, 0.7518, 0.8821], ["Ta", 0.4735, 0.1947, 0.7547], ["O", 0.9727, 0.9462, 0.8701], ["Ta", 0.5638, 0.6633, 0.6885], ["O", 0.9572, 0.0726, 0.4986], ["Ta", 0.7853, 0.8642, 0.6353], ["O", 0.5644, 0.738, 0.559], ["O", 0.2587, 0.7638, 0.4859], ["O", 0.1063, 0.9362, 0.7011], ["O", 0.1337, 0.3231, 0.8146], ["Ta", 0.1045, 0.6617, 0.8956], ["O", 0.5644, 0.7813, 0.736], ["Ta", 0.355, 0.0943, 0.5226], ["O", 0.1493, 0.4978, 0.701], ["O", 0.5909, 0.4867, 0.6782], ["O", 0.8708, 0.9379, 0.6801], ["O", 0.7781, 0.0548, 0.933], ["Ta", 0.329, 0.0969, 0.8506], ["O", 0.0893, 0.8894, 0.5866], ["Ta", 0.2289, 0.451, 0.8502], ["O", 0.6154, 0.4616, 0.5491], ["O", 0.385, 0.3495, 0.7362], ["Ta", 0.288, 0.4919, 0.7369], ["O", 0.4356, 0.0017, 0.4771], ["O", 0.6248, 0.9139, 0.6223], ["O", 0.3244, 0.7742, 0.5729], ["Ta", 0.6906, 0.7241, 0.9304], ["O", 0.6902, 0.7276, 0.4773], ["O", 0.788, 0.2239, 0.5699], ["O", 0.9482, 0.4262, 0.5653], ["Ta", 0.6406, 0.2941, 0.5432], ["O", 0.2194, 0.9867, 0.5292], ["O", 0.2732, 0.3029, 0.8848], ["Ta", 0.4582, 0.8681, 0.775], ["O", 0.7163, 0.7266, 0.669], ["O", 0.1467, 0.6206, 0.9918], ["O", 0.2235, 0.0648, 0.9577], ["Ta", 0.2357, 0.2601, 0.9419], ["O", 0.0797, 0.4887, 0.8805], ["Ta", 0.5237, 0.5808, 0.8345], ["O", 0.6283, 0.2405, 0.7781], ["O", 0.7271, 0.2944, 0.4885], ["Ta", 0.611, 0.0513, 0.9125], ["O", 0.8316, 0.6797, 0.799], ["O", 0.4317, 0.0883, 0.8966], ["O", 0.0325, 0.7202, 0.8477], ["Ta", 0.467, 0.8553, 0.5994], ["O", 0.5042, 0.2113, 0.5253], ["O", 0.3746, 0.3856, 0.4486], ["O", 0.3892, 0.2634, 0.9685], ["O", 0.5393, 0.7116, 0.9619], ["O", 0.1782, 0.8337, 0.9093], ["O", 0.2631, 0.1928, 0.4803], ["Ta", 0.7238, 0.1038, 0.8025], ["O", 0.585, 0.2902, 0.6076], ["O", 0.3633, 0.9108, 0.6477], ["O", 0.8693, 0.1854, 0.8196], ["O", 0.9959, 0.7046, 0.9434], ["Ta", 0.9575, 0.9811, 0.7348], ["O", 0.051, 0.1094, 0.7631], ["Ta", 0.2217, 0.2441, 0.6203], ["O", 0.6242, 0.1222, 0.4446], ["O", 0.546, 0.024, 0.7731], ["O", 0.084, 0.3425, 0.6355], ["O", 0.893, 0.417, 0.8014], ["O", 0.9753, 0.561, 0.6367], ["O", 0.5244, 0.556, 0.4803], ["O", 0.3499, 0.0942, 0.7263], ["Ta", 0.998, 0.2632, 0.7865], ["O", 0.169, 0.0943, 0.8752], ["Ta", 0.6357, 0.6254, 0.5231], ["O", 0.3745, 0.881, 0.9846], ["Ta", 0.9231, 0.2898, 0.5984], ["O", 0.0239, 0.8675, 0.5074], ["O", 0.4625, 0.7292, 0.8135], ["Ta", 0.8007, 0.5331, 0.7755], ["O", 0.0621, 0.2417, 0.9548], ["O", 0.3279, 0.8563, 0.7376], ["O", 0.1165, 0.6191, 0.4445], ["O", 0.3531, 0.9523, 0.8213], ["Ta", 0.9944, 0.0048, 0.5569], ["Ta", 0.8806, 0.8274, 0.8361], ["O", 0.8059, 0.6073, 0.5386], ["O", 0.6469, 0.125, 0.8592], ["Ta", 0.0908, 0.975, 0.9128], ["O", 0.3497, 0.3427, 0.6447], ["O", 0.8755, 0.3764, 0.982], ["O", 0.8513, 0.9779, 0.5862], ["O", 0.8591, 0.3408, 0.6515], ["O", 0.8599, 0.5318, 0.7184], ["O", 0.809, 0.0668, 0.7486], ["O", 0.0848, 0.658, 0.5514], ["O", 0.5757, 0.1252, 0.9682], ["O", 0.8714, 0.7496, 0.6018], ["O", 0.4148, 0.454, 0.8417], ["O", 0.9934, 0.3252, 0.7296], ["O", 0.8526, 0.8873, 0.4497], ["Ta", 0.5205, 0.3379, 0.6583], ["Ta", 0.2713, 0.9734, 0.6931], ["O", 0.7461, 0.5727, 0.9556], ["O", 0.9572, 0.8651, 0.7761], ["O", 0.0436, 0.1603, 0.5855], ["O", 0.4443, 0.9954, 0.5664], ["O", 0.2203, 0.1086, 0.6534], ["Ta", 0.9821, 0.4454, 0.683], ["O", 0.5511, 0.2117, 0.6956], ["O", 0.2865, 0.2133, 0.5672], ["O", 0.9823, 0.9685, 0.9605]]}, "structure_after_r2scan": {"lattice_angstrom": [[10.88, 0.0, 0.0], [0.0, 10.88, 0.0], [0.0, 0.0, 31.042]], "sites_fractional": [["Si", 0.9783, 0.9714, 0.459], ["Si", 0.2903, 0.2708, 0.4389], ["Si", 0.0299, 0.5298, 0.421], ["Si", 0.2263, 0.7282, 0.4362], ["Si", 0.5176, 0.0295, 0.4337], ["Si", 0.7273, 0.2332, 0.439], ["Si", 0.4796, 0.4905, 0.4363], ["Si", 0.7623, 0.7823, 0.4354], ["Si", 0.1294, 0.3595, 0.396], ["Si", 0.3782, 0.1328, 0.3904], ["Si", 0.1195, 0.8864, 0.4021], ["Si", 0.3727, 0.6282, 0.3934], ["Si", 0.6256, 0.3796, 0.3957], ["Si", 0.8849, 0.1213, 0.4024], ["Si", 0.62, 0.8801, 0.3925], ["Si", 0.8671, 0.6346, 0.3925], ["Si", 0.9951, 0.2438, 0.3522], ["Si", 0.2464, 0.9998, 0.3524], ["Si", 0.0061, 0.7595, 0.3517], ["Si", 0.2487, 0.4987, 0.3507], ["Si", 0.5053, 0.2562, 0.3488], ["Si", 0.7552, 0.0072, 0.3522], ["Si", 0.4992, 0.7508, 0.3499], ["Si", 0.749, 0.5001, 0.3503], ["Si", 0.125, 0.125, 0.3067], ["Si", 0.375, 0.375, 0.3067], ["Si", 0.125, 0.625, 0.3067], ["Si", 0.375, 0.875, 0.3067], ["Si", 0.625, 0.125, 0.3067], ["Si", 0.875, 0.375, 0.3067], ["Si", 0.625, 0.625, 0.3067], ["Si", 0.875, 0.875, 0.3067], ["Si", 0.0, 0.0, 0.2629], ["Si", 0.25, 0.25, 0.2629], ["Si", 0.0, 0.5, 0.2629], ["Si", 0.25, 0.75, 0.2629], ["Si", 0.5, 0.0, 0.2629], ["Si", 0.75, 0.25, 0.2629], ["Si", 0.5, 0.5, 0.2629], ["Si", 0.75, 0.75, 0.2629], ["Si", 0.125, 0.375, 0.219], ["Si", 0.375, 0.125, 0.219], ["Si", 0.125, 0.875, 0.219], ["Si", 0.375, 0.625, 0.219], ["Si", 0.625, 0.375, 0.219], ["Si", 0.875, 0.125, 0.219], ["Si", 0.625, 0.875, 0.219], ["Si", 0.875, 0.625, 0.219], ["Si", 0.0, 0.25, 0.1752], ["Si", 0.25, 0.0, 0.1752], ["Si", 0.0, 0.75, 0.1752], ["Si", 0.25, 0.5, 0.1752], ["Si", 0.5, 0.25, 0.1752], ["Si", 0.75, 0.0, 0.1752], ["Si", 0.5, 0.75, 0.1752], ["Si", 0.75, 0.5, 0.1752], ["Si", 0.125, 0.125, 0.1314], ["Si", 0.375, 0.375, 0.1314], ["Si", 0.125, 0.625, 0.1314], ["Si", 0.375, 0.875, 0.1314], ["Si", 0.625, 0.125, 0.1314], ["Si", 0.875, 0.375, 0.1314], ["Si", 0.625, 0.625, 0.1314], ["Si", 0.875, 0.875, 0.1314], ["Si", 0.0027, 0.9977, 0.0849], ["Si", 0.2512, 0.2478, 0.0889], ["Si", 0.9987, 0.502, 0.09], ["Si", 0.2525, 0.7446, 0.0861], ["Si", 0.5099, 0.9894, 0.0911], ["Si", 0.75, 0.244, 0.083], ["Si", 0.5064, 0.4953, 0.0856], ["Si", 0.748, 0.7533, 0.0859], ["Si", 0.1212, 0.3747, 0.0484], ["Si", 0.383, 0.1152, 0.0518], ["Si", 0.1271, 0.8693, 0.0401], ["Si", 0.3851, 0.6211, 0.0417], ["Si", 0.6272, 0.3727, 0.0365], ["Si", 0.8785, 0.1154, 0.0371], ["Si", 0.6397, 0.8933, 0.0423], ["Si", 0.8803, 0.6245, 0.0437], ["Si", 0.984, 0.2795, 0.0005], ["Si", 0.2833, 0.9823, 0.0049], ["Si", 0.0315, 0.7106, 0.997], ["Si", 0.2338, 0.5043, 0.0041], ["Si", 0.5011, 0.2193, 0.0019], ["Si", 0.8393, 0.9812, 0.9769], ["Si", 0.4887, 0.7831, 0.0053], ["Si", 0.7827, 0.488, 0.9967], ["Ta", 0.9482, 0.6069, 0.5762], ["O", 0.6527, 0.5662, 0.783], ["O", 0.6164, 0.8952, 0.9079], ["O", 0.4234, 0.6065, 0.7312], ["O", 0.4824, 0.7066, 0.6466], ["O", 0.6172, 0.6403, 0.8781], ["O", 0.2228, 0.5215, 0.7916], ["O", 0.7782, 0.945, 0.8213], ["O", 0.4056, 0.2341, 0.8085], ["O", 0.2291, 0.4275, 0.9577], ["O", 0.2838, 0.6126, 0.8841], ["Ta", 0.1882, 0.8121, 0.5379], ["O", 0.7915, 0.8375, 0.9681], ["O", 0.8218, 0.7691, 0.8821], ["Ta", 0.4986, 0.2047, 0.7568], ["O", 0.0029, 0.9613, 0.8694], ["Ta", 0.5692, 0.6797, 0.6944], ["O", 0.9541, 0.0782, 0.4976], ["Ta", 0.788, 0.8648, 0.6353], ["O", 0.5655, 0.7312, 0.5609], ["O", 0.267, 0.7659, 0.485], ["O", 0.1121, 0.9654, 0.6943], ["O", 0.1547, 0.3062, 0.82], ["Ta", 0.1193, 0.6689, 0.8999], ["O", 0.5493, 0.8193, 0.7335], ["Ta", 0.3684, 0.0948, 0.5244], ["O", 0.1797, 0.5096, 0.6961], ["O", 0.6131, 0.5027, 0.6852], ["O", 0.8738, 0.9458, 0.6785], ["O", 0.7835, 0.0629, 0.9374], ["Ta", 0.3318, 0.1339, 0.8507], ["O", 0.0836, 0.8882, 0.5835], ["Ta", 0.2458, 0.4645, 0.8515], ["O", 0.6241, 0.4594, 0.547], ["O", 0.388, 0.3478, 0.7361], ["Ta", 0.3005, 0.4945, 0.7388], ["O", 0.4457, 0.0032, 0.4792], ["O", 0.6245, 0.9056, 0.6247], ["O", 0.3216, 0.7725, 0.5738], ["Ta", 0.7006, 0.7308, 0.9295], ["O", 0.6958, 0.7286, 0.4781], ["O", 0.8056, 0.2246, 0.5716], ["O", 0.9625, 0.4266, 0.5653], ["Ta", 0.6597, 0.2933, 0.5435], ["O", 0.2367, 0.9866, 0.5316], ["O", 0.3014, 0.3225, 0.885], ["Ta", 0.4442, 0.9055, 0.7728], ["O", 0.723, 0.7372, 0.6765], ["O", 0.1556, 0.6256, 0.9891], ["O", 0.2335, 0.0647, 0.9624], ["Ta", 0.2391, 0.2583, 0.9407], ["O", 0.0915, 0.5004, 0.8769], ["Ta", 0.5391, 0.6195, 0.8273], ["O", 0.6502, 0.2555, 0.7788], ["O", 0.7389, 0.2933, 0.4884], ["Ta", 0.6221, 0.0612, 0.9134], ["O", 0.8747, 0.6841, 0.8014], ["O", 0.4447, 0.1025, 0.8919], ["O", 0.0614, 0.736, 0.851], ["Ta", 0.4675, 0.8454, 0.5993], ["O", 0.5227, 0.2044, 0.5312], ["O", 0.3791, 0.3866, 0.4512], ["O", 0.3843, 0.2654, 0.9719], ["O", 0.5542, 0.7232, 0.9625], ["O", 0.1879, 0.8406, 0.9152], ["O", 0.2757, 0.1976, 0.4844], ["Ta", 0.7411, 0.1123, 0.8053], ["O", 0.6201, 0.3089, 0.6106], ["O", 0.3594, 0.9102, 0.6474], ["O", 0.8902, 0.1916, 0.82], ["O", 0.999, 0.7058, 0.9443], ["Ta", 0.9646, 0.9931, 0.7323], ["O", 0.0611, 0.1198, 0.7606], ["Ta", 0.2634, 0.2658, 0.626], ["O", 0.6282, 0.1227, 0.4471], ["O", 0.5668, 0.0422, 0.782], ["O", 0.1107, 0.3425, 0.6332], ["O", 0.9049, 0.42, 0.7986], ["O", 0.998, 0.5628, 0.6347], ["O", 0.5277, 0.5584, 0.4799], ["O", 0.3958, 0.065, 0.7335], ["Ta", 0.0185, 0.2717, 0.7874], ["O", 0.1852, 0.1279, 0.8885], ["Ta", 0.6393, 0.6245, 0.5223], ["O", 0.3835, 0.8815, 0.9874], ["Ta", 0.9445, 0.2882, 0.5986], ["O", 0.0367, 0.8817, 0.5037], ["O", 0.4687, 0.7716, 0.8134], ["Ta", 0.8278, 0.549, 0.7734], ["O", 0.0695, 0.2413, 0.958], ["O", 0.3059, 0.8595, 0.7394], ["O", 0.1222, 0.6184, 0.4468], ["O", 0.3361, 0.9909, 0.8189], ["Ta", 0.9867, 0.0036, 0.5542], ["Ta", 0.9091, 0.8384, 0.8372], ["O", 0.8113, 0.6049, 0.538], ["O", 0.6711, 0.1402, 0.8619], ["Ta", 0.1047, 0.9853, 0.9181], ["O", 0.3852, 0.3796, 0.6433], ["O", 0.8824, 0.3803, 0.9826], ["O", 0.844, 0.9685, 0.5842], ["O", 0.8909, 0.3381, 0.6541], ["O", 0.8964, 0.5446, 0.7177], ["O", 0.8198, 0.077, 0.749], ["O", 0.0859, 0.6622, 0.5482], ["O", 0.5729, 0.1318, 0.9677], ["O", 0.8669, 0.7372, 0.6055], ["O", 0.4277, 0.4948, 0.8326], ["O", 0.0351, 0.3442, 0.7313], ["O", 0.8564, 0.8846, 0.4526], ["Ta", 0.552, 0.3581, 0.6603], ["Ta", 0.281, 0.9794, 0.6934], ["O", 0.7528, 0.576, 0.9543], ["O", 0.974, 0.8786, 0.774], ["O", 0.0447, 0.1495, 0.5848], ["O", 0.454, 0.988, 0.5682], ["O", 0.2726, 0.1462, 0.6666], ["Ta", 0.0106, 0.4529, 0.6817], ["O", 0.5645, 0.2263, 0.6971], ["O", 0.3054, 0.2081, 0.5735], ["O", 0.9875, 0.9715, 0.9616]]}, "definitions": "The barrier for holes is the channel's valence edge less the insulator's, and that for electrons is the insulator's conduction edge less the channel's. By our own rule, the glass's valence edge passes over one filled level for every 20 anions, which in oxides usually puts it 0.2 to 0.7 eV under the highest, and with nitrogen can put it further. Its conduction edge passes over up to as many empty levels that are spread over fewer than ten atoms.", "run_times": ["r²SCAN and HSE06 on the channel's crystal in our DFT code (8 atoms): 26 s on 16 vCPUs (Intel Xeon).", "melt, quench and vibrations of the glass with PET-MAD, 6 runs (98 atoms): 900 to 1,981 s each on 4 vCPUs (AMD EPYC, Intel Xeon).", "r²SCAN relaxation of the glass in our DFT code, 6 runs (98 atoms): 135 to 507 s each on 16 vCPUs (AMD EPYC, Intel Xeon).", "levels of the glass in our DFT code, once with HSE06 and twice with dielectric-dependent PBE0, 6 runs (98 atoms): 205 to 414 s each on 16 vCPUs (AMD EPYC).", "melt and quench of the insulator on the channel with PET-MAD, 10 runs (209 atoms): 581 to 1,205 s each on 16 vCPUs (AMD EPYC, Intel Xeon).", "r²SCAN relaxation of the stack in our DFT code, 10 runs (209 atoms): 126 to 290 s each on 16 vCPUs (AMD EPYC, Intel Xeon)."]}